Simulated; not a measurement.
{"formula": "NiZn3", "space_group": "P6_3/mmc", "property": "Bader charges", "method": {"name": "r²SCAN, with Bader's analysis of the density", "program": "our DFT code", "known_error": "In our tests on over 100 crystals, our DFT code's and VASP's mean charges of an element differed by 0.01 e in the median, and by about 0.3 e at most, in perchlorates, where our DFT code's match a calculation with all the electrons."}, "notes": ["A Bader charge is not an oxidation state: in a salt it's usually smaller, and in an alloy it also counts how the atoms share the space.", "Our own script averages the atoms' charges, and gives any maximum of the density on a bond between two like atoms of a non-metal or metalloid to those atoms.", "Electrons between the atoms, as in an electride, count as an atom's unless the density has a maximum there."], "values": {"mean_charges_e": {"Ni": -0.31, "Zn": 0.1}, "mean_basin_volumes_Å3": {"Ni": 12.9, "Zn": 12.5}}, "structure": {"cell": {"a": 5.243, "c": 4.224}, "sites": [["Ni", "2c", "1/3", "2/3", 0.25], ["Zn", "6h", 0.8295, 0.659, 0.25]], "relaxed_in": "r²SCAN", "starting_structure": "a calculated one from the Open Quantum Materials Database"}, "ground_state": {"method": "r²SCAN", "program": "our DFT code", "energy_above_hull_meV_per_atom": 34, "magnetic_order": "none"}, "run_times": {"this_property": ["Our DFT code, r²SCAN single point with Bader charges (8 atoms, 1,200 k-points): 25 s on 4 vCPUs (AMD EPYC)."]}}